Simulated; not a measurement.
{"step": "SiH2Cl* → SiHCl* + H*", "face": "CoSi₂(111)", "about": "Part of a network of reactions for the thermal atomic layer deposition of CoSi2 on itself. The slab was cut from the crystal at rev-vdW-DF2's lattice (a = 5.349 Å), and is 10.7 Å thick, with its lowest 50% of atoms held and Si outermost. In rev-vdW-DF2 it had the lowest surface energy of 18 endings of 9 low-index faces that aren't polar, each in its smallest cell, at chemical potentials midway between those of the film's equilibria with its two neighbouring solids. In rev-vdW-DF2's tests of this slab with Cl, CO and an adatom, a finer k-mesh than the energies' moved an energy of adsorption by up to 0.02 eV (1.6%), a wider cell (where the site was the same) by 0.01 eV (1.2%), and more held layers by 0.09 eV (7.5%), where the percentages are of those energies' mean size.", "method": "Plane-wave PAW DFT in our DFT code. rev-vdW-DF2 made the structures and vibrations, from starts that learned potentials proposed, and r²SCAN+rVV10, optB88-vdW and RPBE are single points on those structures. optB88-vdW is close kin to rev-vdW-DF2, so their agreement shows little, and RPBE has no dispersion, so it binds large fragments too weakly. A star marks what is adsorbed. Each fragment is alone in its cell on a clean face, where a film that grows is crowded and rough. Energies are electronic, with no zero-point energy unless they say so. The slab is Co36Si72, with its lowest 54 atoms held, in a cell of 1.12 nm² by 27.5 Å, with a dipole correction. Its k-mesh is 2×2 shifted for structures and 3×3 shifted for energies, which are extrapolated from a Gaussian smearing of 0.2 eV. Each energy had a search for lower electronic states. rev-vdW-DF2's also tested for a magnet, and the other methods have spin only where it found one. Wavenumbers are with the slab held still, so by the reduced mass the stretch of a bond to one of its atoms is too low, by up to about half where that atom is much the lighter. Reactants and products are each at their lowest found, and apart, from runs that aren't among those timed here. Atoms count as bonded within 1.22 times the sum of their covalent radii plus 0.1 Å, and hollows of different stacking aren't told apart.", "search": "The learned potential PET-MAD began 18 scans and 40 guesses with the bonds half made, and refined the lowest, which it also tried at 24 other places. Another learned potential climbed from 32 copies of the lowest tops. DFT tried 2 of the lowest paths, and a lower one may exist. Moves between sites and conformers are taken to be faster than the step. One calculator jumped between all these structures, which is the likely cause of any warning on its trajectory's energy.", "known_errors": ["Against 15 barriers of small molecules on Ru, Rh, Ir and NiAl, derived from measurements (three are those of functionals that match molecular beams, one of them RPBE), the mean absolute error was 0.41 eV (46% of the mean size) in rev-vdW-DF2, 0.50 (55%) in r²SCAN+rVV10, 0.35 (39%) in optB88-vdW and 0.16 (18%) in RPBE. On average rev-vdW-DF2 put the 7 from the gas 0.56 eV (77%) too low, the 5 splittings on the surface 0.29 eV (31%) too low and the 3 recombinations 0.28 eV (22%) too high. In rev-vdW-DF2, 29 differences between them of over 0.2 eV (0.87 on average) were 58% off, and 86% had the right sign. So rev-vdW-DF2 missed our pass mark (0.2 eV and 25%, with differences under 50% off and 85% right in sign). RPBE met it. Trends between faces are barely tested. No measured case had a halogen, a precursor or a large ligand, or was on Mo or a silicide.", "A random 162 steps were searched again on PET-MAD alone, about three times as hard and from another seed. In rev-vdW-DF2 its top was over 0.1 eV lower (about 14% of a typical barrier) in 24, and that much higher in 11. Only 10 of the lower ones were converged saddles that lead to the products, and those were at most 0.5 eV lower.", "As a test of the program alone, VASP made r²SCAN+rVV10 single points on the same structures for 1099 steps of smaller fragments without spin. Its barriers differed from our DFT code's by a mean 0.004 eV (0.6% of their mean size), and by at most 0.03."], "outcome": "The top is a saddle that was converged on DFT's forces, with a negative curvature along its mode. DFT relaxations from its two sides gave the structures before and after it. Those could stop at 0.05 eV/Å, so either may be a shelf and no true minimum.", "top_above_the_reactants_eV": {"rev-vdW-DF2": 0.2, "r²SCAN+rVV10": 0.07, "optB88-vdW": 0.26, "RPBE": 0.18, "range": "0.19 eV, 107% of their mean size (0.19 eV without RPBE)"}, "reaction_energy_eV": {"rev-vdW-DF2": -0.31, "r²SCAN+rVV10": -0.51, "optB88-vdW": -0.22, "RPBE": -0.35, "range": "0.29 eV, 83% of their mean size (0.29 eV without RPBE)", "signs": "agree"}, "rates": {"about": "By transition-state theory, at kT/h over the highest in free energy of the top and the two sides, with no tunnelling, diffusion or count of equivalent paths. Where two fragments meet, a constant is per site, and is to be multiplied by both coverages. The adsorbate's atoms vibrate harmonically on a rigid slab, with imaginary modes and those under 50 cm⁻¹ raised to that, which understates the entropy of what is loosely bound.", "°C": [200, 300, 400], "forward": {"rev-vdW-DF2_zero_point_change_to_the_top_eV": -0.05, "rev-vdW-DF2_prefactor_over_the_top_at_300_°C_per_s": "3.3e+12", "log10_rate_constant_per_s": {"rev-vdW-DF2": [10.9, 11.2, 11.5], "r²SCAN+rVV10": [12.4, 12.4, 12.5], "optB88-vdW": [10.3, 10.7, 11.0], "RPBE": [11.1, 11.4, 11.6], "range": [2.1, 1.7, 1.5], "range_without_RPBE": [2.1, 1.7, 1.5]}}, "backward": {"rev-vdW-DF2_zero_point_change_to_the_top_eV": -0.01, "rev-vdW-DF2_prefactor_over_the_top_at_300_°C_per_s": "4.4e+12", "log10_rate_constant_per_s": {"rev-vdW-DF2": [7.4, 8.3, 9.0], "r²SCAN+rVV10": [6.6, 7.7, 8.5], "optB88-vdW": [7.7, 8.6, 9.2], "RPBE": [7.1, 8.1, 8.8], "range": [1.1, 0.9, 0.7], "range_without_RPBE": [1.1, 0.9, 0.7]}}}, "in_rev-vdW-DF2": {"apart": {"SiH2Cl*": "Si to 1 Co and 1 Si", "H*": "H to 1 Co and 1 Si", "SiHCl*": "Si to 1 Co and 2 Si"}, "along_the_path": {"before": {"eV_against_the_top_on_the_structures_mesh": -0.05, "parting_Si1–H3_Å": 1.71, "bonded": "Si to 1 Co and 2 Si; H to 1 Si"}, "top": {"eV_against_the_top_on_the_structures_mesh": 0.0, "parting_Si1–H3_Å": 2.1, "bonded": "Si to 1 Co and 2 Si; H to 1 Si"}, "after": {"eV_against_the_top_on_the_structures_mesh": -0.07, "parting_Si1–H3_Å": 2.8, "bonded": "Si to 1 Co and 2 Si; H to 1 Si"}}, "at_the_top": {"bonds_to_the_slab_Å": {"Si1–Co(s)": [2.2], "Si1–Si(s)": [2.56, 2.59], "H3–Si(s)": [1.56]}, "own_bonds_Å": {"Si1–H2": 1.49, "Si1–Cl4": 2.07}, "bader_charge_e": -0.36, "bader_charges_e": {"Si1": 1.59, "H2": -0.61, "H3": -0.6, "Cl4": -0.73}, "work_function_eV": {"clean": 5.15, "with_it": 5.09}, "d_band_centre_of_the_bonded_atoms_when_clean_eV": -1.26, "largest_move_of_a_slab_atom_Å": 0.16, "wavenumbers_cm-1": "161i 52 63 139 287 333 493 527 652 753 1754 2130", "structure_Å": "Si1 0.00 0.00 1.59; H2 -1.13 0.74 2.23; H3 -1.40 -1.57 1.62; Cl4 1.18 -0.66 3.16; Co(s) 0.50 -0.29 -0.53; Si(s) -1.43 -1.47 0.06; Si(s) 0.57 1.99 0.02"}}, "run_times": ["a search for a fragment's poses with the learned potential PET-MAD (112 atoms): 211 s on 16 vCPUs (AMD EPYC).", "a search for a step's saddles with the learned potential PET-MAD (112 atoms): 1,631 s on 16 vCPUs (AMD EPYC).", "rev-vdW-DF2 search for a saddle and its ends in our DFT code, with the learned potential PET-MAD choosing the steps (112 atoms): 831 s on 16 vCPUs (AMD EPYC).", "rev-vdW-DF2 relaxation of a slab in our DFT code (108 atoms): 32 s on 16 vCPUs (AMD EPYC).", "rev-vdW-DF2 single point on a slab in our DFT code, with a search for lower electronic states, 3 runs (108 to 112 atoms): 19 to 458 s each on 16 vCPUs (AMD EPYC).", "r²SCAN+rVV10 single point on a slab in our DFT code, with a search for lower electronic states, 2 runs (108 to 112 atoms): 115 to 205 s each on 16 vCPUs (AMD EPYC).", "optB88-vdW single point on a slab in our DFT code, with a search for lower electronic states, 2 runs (108 to 112 atoms): 45 to 69 s each on 16 vCPUs (AMD EPYC).", "RPBE single point on a slab in our DFT code, with a search for lower electronic states, 2 runs (108 to 112 atoms): 34 to 50 s each on 16 vCPUs (AMD EPYC, Intel Xeon).", "searches for saddles and their ends with a learned potential, and not DFT (112 atoms): 14 s on one shared H100.", "rev-vdW-DF2 force constants of an adsorbate by finite differences in our DFT code (112 atoms): 444 s on 16 vCPUs (AMD EPYC)."]}